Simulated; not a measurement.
{"formula": "CuFeSe2", "space_group": "P-42m", "property": "relaxed structure and ground state", "method": {"name": "PBE", "program": "VASP 6.6.1", "in_general": "The crystal is relaxed with density functional theory in VASP, a plane-wave PAW code, using PBE, a GGA functional, with spin. DFT starts from a learned potential's guess (PET-MAD or PET-OMat) where that lies near the starting structure, and from the starting structure too where the guess goes far. A few collinear magnetic orders are tried wherever a moment survives, and the relaxation keeps the starting symmetry unless such an order lowers it. All this is at 0 K, for perfectly ordered crystals, without zero-point energy, spin–orbit coupling, a Hubbard U or long-range dispersion forces. VASP gives the energies, forces and stresses, and our own optimiser moves the atoms and the cell, with the stress corrected for the finite cutoff.", "caveats": ["The ground state's runs didn't search the filling of the open d or f shell, so a state of lower energy, perhaps with a gap, may have been missed.", "X-rays barely tell Cu from Fe. Here Fe is on two sites in equal numbers, as Mössbauer spectra show. The structure was published in P-42c, but lies within 0.1 Å of one in P-42m with half the cell."]}, "structure": {"cell": {"a": 5.594, "c": 5.494}, "sites": [["Cu", "2e", 0.5, 0, 0], ["Fe", "1a", 0, 0, 0], ["Fe", "1c", 0, 0, 0.5], ["Se", "4n", 0.2454, 0.2454, 0.2574]], "relaxed_in": "PBE", "starting_structure": "a guess, made by exchanging Cu and Fe in an entry of the Crystallography Open Database", "before_relaxation": {"space_group": "P-42c", "cell": {"a": 5.53, "c": 11.049}, "sites": [["Fe", "2a", 0, 0, 0.25], ["Fe", "2e", 0, 0, 0], ["Cu", "4m", 0, 0.5, 0.0001], ["Se", "8n", 0.2487, 0.2597, 0.1254]]}}, "values": {"volume_Å3_per_atom": 21.48, "density_g_per_cm3": 5.36, "formation_energy_eV_per_atom": -0.288, "band_gap_eV": 0.0, "magnetic_order": "antiferromagnetic", "net_spin_moment_μB_per_formula_unit": 0.0, "largest_atomic_spin_moment_μB": 2.77}, "notes_on_the_results": {"notes": ["Relaxed CuFeSe₂: space group P-42m, 8 atoms in the primitive cell, 21.48 Å³ per atom, 5.36 g/cm³", "The crystal began in space group P-42c with 16 atoms in the primitive cell, and ended within 0.03 Å of this higher symmetry.", "Neighbours: Cu has 4 Se at 2.43 Å and 2 Fe at 2.80 Å [CuSe₄ tetrahedron]. Fe1 has 4 Se at 2.40 Å, 2 Fe at 2.75 Å and 4 Cu at 2.80 Å [FeSe₄ tetrahedron]. Fe2 has 4 Se at 2.35 Å and 2 Fe at 2.75 Å [FeSe₄ tetrahedron]. Se has 2 Fe at 2.35 and 2.40 Å and 2 Cu at 2.43 Å. The shortest Cu–Cu distance is 3.96 Å.", "DFT ends in this structure both from the starting structure and from a learned potential's guess.", "Formation energy: −0.288 eV per atom, from fcc Cu (space group Fm-3m), ferromagnetic bcc Fe (space group Im-3m) and trigonal Se (space group P3_121).", "Magnetism: antiferromagnetic, with no net moment. Spins are opposed in all of the Fe1–Fe2 pairs at 2.75 Å. The spins form alternating (102) layers, 2.5 Å apart. The moments within atomic spheres, whose radii are about 0.4 of each atom's shortest bond and so grow with it, are Fe2 ±2.77; Fe1 ±2.71; Cu ±0.05 and 0.00 μB.", "This is the lowest state found from 16 collinear starts. On the structure relaxed from parallel spins, rougher runs with fewer k-points give the states these energies in meV per Fe, by the share of pairs that are opposed: this order (all of Fe1–Fe2 at 2.74 Å, none of Fe2–Fe2 at 5.48 Å and half at 5.60 Å), −333; all of Fe1–Fe2 at 2.74 Å, none of Fe2–Fe2 at 5.48 Å and all at 5.60 Å, −331; all of Fe1–Fe2 at 2.74 Å, none of Fe2–Fe2 at 5.48 Å and none at 5.60 Å, −326; parallel, 0. With each relaxed and with the full k-points, this state lies 333 meV per Fe below parallel spins. The list leaves out further states, from −150 up.", "Band gap (PBE): none, or under 0.05 eV, as the valence and conduction bands touch or nearly do. They are at most 0.04 eV apart, and the search goes no further. The density of states at the Fermi level, averaged over about 0.1 eV, is 0.05 per eV per atom."]}, "run_times": {"this_calculation": ["The learned potential PET-OMat, first guess at the structure, which DFT may not use (16 atoms): 8 s on 4 vCPUs (Intel Xeon).", "VASP, PBE single point, 21 runs: from 55 s (16 atoms, 64 k-points, light settings) to 12 min (32 atoms, 32 k-points, spin-polarised, light settings) on 32 vCPUs, summing to 81 min.", "The learned potential PET-OMat, finite-difference Hessian to precondition DFT's relaxation, 10 runs: from 9 s to 11 s (both of those: 16 atoms) on 4 vCPUs, summing to 1.7 min.", "VASP, PBE relaxation, 10 runs: from 5.2 min (16 atoms, 64 k-points, spin-polarised, 5 steps) to 1.7 h (16 atoms, 32 k-points, spin-polarised, 6 steps) on 32 vCPUs, summing to 5.4 h.", "VASP, PBE single point with band energies (16 atoms, 144 k-points, bands at 287 k-points, spin-polarised): 21 min on 32 vCPUs (Intel Xeon).", "Together these used 225 vCPU-hours."]}}